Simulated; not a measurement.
{"formula": "Ca2ScZrBi4", "space_group": "P2/m", "property": "electric field gradients and quadrupole couplings", "method": {"name": "r²SCAN+rVV10", "program": "dft", "known_error": "In our tests on 74 crystals, 83 quadrupole couplings of various elements lay typically 10% from the measured ones, and within 25% four times in five, though small ones can be far off."}, "notes": ["The gradients are for atoms at rest. Vzz is the tensor's principal value of largest size. A coupling is the size of eQVzz/h, for the isotope's tabulated quadrupole moment Q (Stone, IAEA, INDC(NDS)-0833, 2021, and for Bi arXiv:2503.19488). A site's number counts its element's sites in the structure's order. The gradients are calculated with harder PAW data than usual, which can change the gradients at elements other than Bi by about a tenth.", "Spin–orbit coupling is left out, which can move the gradients at and beside Bi. In our tests it moved some heavy elements' by next to nothing, and Bi's in Bi₂Se₃ by over half."], "caution": "Some of these results are doubtful; see the notes after them.", "values": {"sites": {"Ca1": {"Vzz_1e21_V_per_m2": -0.2, "asymmetry": 0.84, "isotope": "43Ca", "quadrupole_coupling_size_MHz": 0.195, "highest_NQR_line_MHz": 0.039}, "Ca2": {"Vzz_1e21_V_per_m2": 0.21, "asymmetry": 0.62, "isotope": "43Ca", "quadrupole_coupling_size_MHz": 0.205, "highest_NQR_line_MHz": 0.042}, "Sc": {"Vzz_1e21_V_per_m2": -0.7, "asymmetry": 0.56, "isotope": "45Sc", "quadrupole_coupling_size_MHz": 3.71, "highest_NQR_line_MHz": 0.769}, "Zr": {"Vzz_1e21_V_per_m2": -1.5, "asymmetry": 0.97, "isotope": "91Zr", "quadrupole_coupling_size_MHz": 6.38, "highest_NQR_line_MHz": 1.7}, "Bi1": {"Vzz_1e21_V_per_m2": -7.39, "asymmetry": 0.09, "Vzz_axis": "at 61° to its shortest bond (to Zr)", "isotope": "209Bi", "quadrupole_coupling_size_MHz": 75.4, "highest_NQR_line_MHz": 12.6}, "Bi2": {"Vzz_1e21_V_per_m2": -8.51, "asymmetry": 0.47, "Vzz_axis": "at 47° to its shortest bond (to Sc)", "isotope": "209Bi", "quadrupole_coupling_size_MHz": 86.9, "highest_NQR_line_MHz": 14.2}}}, "structure": {"cell": {"a": 7.462, "b": 4.298, "c": 7.832, "beta": 108.42}, "sites": [["Ca", "1a", 0, 0, 0], ["Ca", "1e", 0.5, 0.5, 0], ["Sc", "1f", 0, 0.5, 0.5], ["Zr", "1g", 0.5, 0, 0.5], ["Bi", "2m", 0.2432, 0, 0.7272], ["Bi", "2n", 0.2578, 0.5, 0.2725]], "relaxed_in": "r²SCAN+rVV10", "starting_structure": "a calculated one from the Alexandria database"}, "ground_state": {"method": "r²SCAN+rVV10", "program": "dft", "energy_above_hull_meV_per_atom": 16, "magnetic_order": "none"}, "notes_on_the_results": {"notes": ["By Löwdin's projections, Bi1's p orbital along the axis of Vzz holds 1.35 electrons, and the two across it 1.32 each on average; Bi2's p orbital along the axis of Vzz holds 1.34 electrons, and the two across it 1.30 each on average. These counts move charge from anions to cations, so they compare only between sites with like neighbours, and to about 0.03 electron. In our tests an imbalance of under 0.2 electron followed the gradient poorly.", "At Ca1, Ca2, Sc and Zr, a coarser mesh of k-points may change the gradient by up to a quarter, or by 0.04 × 10²¹ V/m² where it is small.", "Where the asymmetry is near 1, Vzz's sign and axis say little."]}, "run_times": {"this_property": ["r²SCAN+rVV10 single point with electric field gradients, 2 runs (8 atoms, 800 eV cutoff): 61 s (784 k-points) and 93 s (1,728 k-points) on 16 vCPUs (AMD EPYC).", "r²SCAN+rVV10 single point (8 atoms, 384 k-points): 18 s on 16 vCPUs (AMD EPYC).", "Together these used 46 vCPU-minutes."]}}